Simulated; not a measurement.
{"formula": "Ca2Cr(PO4)2·2H2O", "space_group": "P-1", "property": "orbital make-up of the electronic states", "method": {"name": "r²SCAN+U (U = 1 eV on Cr), with Löwdin's projections of the states", "program": "our DFT code", "known_error": "In our tests on eleven compounds of Cr to Ni, VASP's U, which acts on other orbitals than our DFT code's, gave the d states 1 to 9 points more of the valence edge, in one made the lowest empty state another band's, and moved the d states' centre up by up to 0.4 eV and the anion's p down by up to 0.6 in the five where those were compared, while another choice of orbitals often changes a share by 10 to 60% of itself."}, "notes": ["Our DFT code projects the states on free atoms' orbitals, made orthogonal by Löwdin's method, and our own script averages over energy, so counts and shares are approximate.", "A shell's centre is the mean energy of the middle 80% of its filled states, over all its element's atoms, and its marks are the means around their 10% and 90% points. Its count includes its share of the bonds, so a formally empty shell has one too.", "Energies are from the valence-band top, and states are counted down to −12 eV. A shell may have gaps between its marks, so its centre is a mean and needn't be a level. Weight in a distant band can pull a mark far out, and the centre too.", "The U lowers the filled states of the shell that it acts on and raises the empty ones, so these figures depend on its size.", "The shares of the highest filled and the lowest empty state are means over any states that are degenerate with them. Those within 0.3 eV can differ, since a flatter band nearby can outweigh that state.", "The rest of the states lies in shells that aren't named, such as most elements' outer s, or in no orbital, as between the atoms. Most metals' empty p shells aren't projected on, so their neighbours' counts and shares take in part of that weight.", "The empty d shell of Ca is projected on for the shares, and not for the counts.", "The d shell of Ca is wide enough to take in part of the neighbours' states, so its weight in the filled states can be too high.", "The remaining notes are on the crystal's structure and ground state.", "In our tests on oxides, the gap in r²SCAN with a U missed measured ones by 0.5 eV on average, and was about as often too wide as too narrow.", "r²SCAN+U can choose the wrong magnetic order, or give one to a crystal that really has none."], "caution": "Some of these results are doubtful; see the notes after them.", "values": {"filled_shells": {"Cr 3d": {"electrons_per_atom": 4.4, "centre_eV": -1.72, "lower_mark_eV": -6.0, "upper_mark_eV": -0.1}, "H 1s": {"electrons_per_atom": 0.4, "centre_eV": -9.81, "lower_mark_eV": -10.6, "upper_mark_eV": -7.0}, "P 3p": {"electrons_per_atom": 1.0, "centre_eV": -7.31, "lower_mark_eV": -8.1, "upper_mark_eV": -5.5}, "O 2p": {"electrons_per_atom": 5.1, "centre_eV": -5.42, "lower_mark_eV": -9.0, "upper_mark_eV": -3.1}}, "shares_within_0.3_eV_of_the_valence_band_top_percent": {"Cr 3d": 77, "O 2p": 15, "P 3p": 1, "the rest": 7}, "shares_within_0.3_eV_of_the_conduction_band_bottom_percent": {"Cr 3d": 75, "O 2p": 13, "P 3p": 1, "Ca 3d": 1, "the rest": 10}, "shares_of_the_highest_filled_state_percent": {"Cr 3d": 76, "O 2p": 17, "the rest": 7}, "shares_of_the_lowest_empty_state_percent": {"Cr 3d": 76, "O 2p": 11, "Ca 3d": 3, "P 3p": 1, "the rest": 10}, "other_spins_edge_below_the_valence_band_top_eV": 2.55, "other_spins_edge_above_the_conduction_band_bottom_eV": 0.85, "top_and_bottom_have_opposite_spins": false}, "structure": {"cell": {"a": 5.593, "b": 5.831, "c": 6.588, "alpha": 87.63, "beta": 74.4, "gamma": 69.23}, "sites": [["Ca", "2i", 0.327, 0.4016, 0.7656], ["Cr", "1a", 0, 0, 0], ["H", "2i", 0.0844, 0.7223, 0.3289], ["H", "2i", 0.1937, 0.0676, 0.5718], ["P", "2i", 0.3591, 0.2522, 0.2355], ["O", "2i", 0.0675, 0.1528, 0.7094], ["O", "2i", 0.1365, 0.3301, 0.1228], ["O", "2i", 0.3093, 0.4568, 0.4021], ["O", "2i", 0.3833, 0.0059, 0.3323], ["O", "2i", 0.3778, 0.7579, 0.9307]], "relaxed_in": "r²SCAN+U (U = 1 eV on Cr)", "starting_structure": "a calculated one from the Open Quantum Materials Database"}, "ground_state": {"method": "r²SCAN+U", "program": "our DFT code", "energy_above_hull_meV_per_atom": 24, "magnetic_order": "ferromagnetic", "kind_of_order_is_decided_in_this_method": false}, "notes_on_the_results": {"notes": ["What a shell has below the lowest energy that is counted, as in the 2s bands of N, O and F, is left out, so its count can be short. That limit may run through a band here, so the marks and centres of H 1s may depend on it.", "The remaining notes are on the crystal's structure and ground state.", "The magnetic order is undecided, since the lowest states are too close to rank with confidence.", "The electrons with a U may settle in several states, and this is the lowest that a search found in this cell."]}, "run_times": {"this_property": ["Our DFT code, r²SCAN+U single point with density of states, 2 runs (19 atoms, 100 k-points, 990-point k-mesh for the density of states, spin-polarised): 94 s to 2.0 min each on 16 vCPUs.", "Of these, the runs added for the analysis of the shells (methods run: r²SCAN+U) used 31 vCPU-minutes.", "Of these, the runs added for the analysis of the band edges (methods run: r²SCAN+U) used 25 vCPU-minutes.", "A calculation may also rest on runs that weren't added for it."]}}